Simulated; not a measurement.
{"formula": "Li4ScPu3Se8", "space_group": "R-3m", "property": "band gap", "method": {"name": "HSE06, without phonons or spin–orbit coupling", "program": "dft", "known_error": "We have no test on such magnets, and in our tests on four magnetic dioxides of actinides HSE06 missed the measured gap by 0.3 eV on average."}, "notes": ["Whether the gap is direct is left open, since the calculated cell is nearly 4 copies of a smaller one, whose bands it folds together.", "Spin–orbit coupling, which is left out, splits a partly filled f shell, and may change this gap markedly.", "The remaining notes are on the crystal's structure and ground state.", "A partly filled 5f shell has several states in r²SCAN, and a calculation can end in one that is up to 0.1 eV per atom above the lowest, with another gap and another ranking of the magnetic orders.", "r²SCAN puts the filled 5f levels of plutonium too high and the empty ones too low, so the real gap may be much wider than r²SCAN's.", "r²SCAN can choose the wrong magnetic order, or give one to a crystal that really has none."], "caution": "The crystal's structure or ground state is in some doubt; see the notes after the results.", "values": {"band_gap_eV": 1.85, "gap_type": null, "least_direct_gap_eV": null, "band_gap_with_spin_orbit_eV": null}, "structure": {"cell": {"a": 8.197, "c": 19.381}, "sites": [["Li", "3a", 0, 0, 0], ["Li", "9e", 0.5, 0, 0], ["Sc", "3b", 0, 0, 0.5], ["Pu", "9d", 0.5, 0, 0.5], ["Se", "6c", 0, 0, 0.253], ["Se", "18h", 0.1587, 0.8413, 0.5828]], "relaxed_in": "r²SCAN", "starting_structure": "a calculated one from the Alexandria database"}, "ground_state": {"method": "r²SCAN", "program": "dft", "energy_above_hull_meV_per_atom": 6, "band_gap_eV": 0.73, "band_gap_with_spin_orbit_eV": 0.61, "magnetic_order": "ferromagnetic", "kind_of_order_is_decided_in_this_method": false}, "notes_on_the_results": {"notes": ["HSE06 with spin–orbit coupling isn't set up here for magnets. The change that the coupling makes in r²SCAN would leave a gap of 1.73 eV, but what it does to this partly filled shell there needn't hold in HSE06.", "The remaining notes are on the crystal's structure and ground state.", "The ground state's moments on plutonium are the spins alone, without the orbital moments that spin–orbit coupling brings. The real moments on plutonium, and their order, may be quite different, or they may vanish.", "The magnetic order is undecided, since the lowest states are too close to rank with confidence."]}, "run_times": {"this_property": ["HSE06 single point with band energies, 2 runs (16 atoms, 3×3×3 k-mesh, bands at 9 k-points, spin-polarised): 11 to 14 min each on 16 vCPUs (Intel Xeon).", "PBEsol+U single point, 2 runs (16 atoms, 9 k-points, spin-polarised): 13 to 52 s each on 4 vCPUs (Intel Xeon).", "PBEsol+U search for the lowest filling of the orbitals (16 atoms, 9 k-points, spin-polarised, light settings): 2.3 min on 4 vCPUs (Intel Xeon).", "Together these used 6.9 vCPU-hours."]}}